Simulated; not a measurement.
{"material": "amorphous SiO₂/largely crystalline HfO₂ with an oxide layer of 50% Be and 50% P", "family": "dipole layers between amorphous silica and largely crystalline hafnia", "design": {"dopant": "Be", "codopant": "P", "share": 50}, "added_cations_1e14_per_cm2": {"Be": 3.63, "P": 3.63}, "method": "Learned potentials made this structure. NEP89 quenched the two films, and PET-MAD relaxed them, and then, with every mass set to 25 u, melted the middle of the stack at 5000 K, held it at 3200 K for 4.5 ps, cooled it to 1400 K in 9 ps and then to 100 K, and relaxed it. r²SCAN at 500 eV (PAW, Γ point, dipole correction) then relaxed it for up to 12 steps, towards 0.12 eV/Å. Atoms tagged 0 stayed where the potentials put them, and those tagged 2 moved as one body. The undoped stacks' and crystalline oxides' values were calculated beforehand in the DFT code, with the same PAW files. A threshold shift is the vacuum step of a blank, which is the same stack with a layer of HfO₂, less this stack's. In trials with P alone, no chain of bonds joined the silica to the hafnia in 3 of 16 cells. The shift of such a cell is that of two separate faces with the oxide between them, and not of a bonded gate stack.", "check_against_measurements": "This method missed its check: for six elements, differences between mean shifts were 0.32 V off, where 0.25 was allowed and predicting no change gives 0.44. That supports a large change's direction, and not its size. The other quantities are unchecked. No measured shift was compared for Be. No measured shift was compared for P.", "limits": "There is no silicon channel, gate metal or fixed charge, and the layer was put at the interface by hand. The potentials have no explicit long-range electrostatics. PET-MAD's energies favour large dipoles more than r²SCAN's do, so it probably exaggerates differences between layers. The slab's free faces can set its gap. The melt's height is fixed by an assumed volume for each oxide, which the added thickness mostly repeats.", "note": "This is one small glass. Its step scatters from glass to glass by 0.6 to 1.2 V, depending on the layer, so only the mean of many is a prediction. A state's shares are as the DFT code divides it among the atoms, and another division would give other shares.", "zero_of_the_shifts": "The blank only adds HfO₂ to HfO₂, which should shift nothing, yet its vacuum step lies 0.26 ± 0.05 V from that of the stack with no layer, for an unknown cause. So the zero of these shifts is unsure by about that much, and those from the blank were mostly more negative than the measured ones. This layer's mean shift is negative from the blank and positive from the stack with no layer, so the calculation doesn't show which way it moves a threshold.", "threshold_shift_of_all_cells_V": {"mean": -0.254, "standard_error": 0.106, "cells": 126, "mean_from_the_stack_with_no_layer": 0.026}, "r2SCAN": {"vacuum_step_hafnia_less_silica_eV": -0.415, "slab_gap_eV": 4.464, "highest_filled_state_shares": {"O": 0.95, "Si": 0.0, "Hf": 0.05, "P": 0.0, "Be": 0.0}, "lowest_empty_state_shares": {"O": 0.41, "Si": 0.02, "Hf": 0.57, "P": 0.0, "Be": 0.0}, "threshold_shift_V": -0.968, "largest_force_left_eV_per_angstrom": 0.076, "dopants": {"Be": {"effective_coordination_number": 3.21, "oxygen_bond_angstrom": 1.575, "share_of_its_oxygens_on_Si": 0.31, "share_of_its_oxygens_on_Hf": 0.62}, "P": {"effective_coordination_number": 3.94, "oxygen_bond_angstrom": 1.532, "share_of_its_oxygens_on_Si": 0.25, "share_of_its_oxygens_on_Hf": 0.5}}, "Si_O_Si_bridges": 44, "oxygens_on_one_Si": 8, "O_O_bonds": 0}, "structure_from_the_learned_potentials": {"cell_angstrom": [10.5, 10.5, 29.0], "elements": "O O O O O O O O Si O Si O O O Si O Si O O Si O Si O O Si Si Si O O O Si O O O Si O Si O O O Si O O O O O O O O Si Si Si Si O Si O O O O Si O O Si O Si O Si O O O Si Si Hf O O Hf Hf O O O O Hf O O O O O Hf O Hf O O O O Hf O O Hf O Hf O Hf O O O O O O Hf O O O O Hf Hf Hf O Hf O O Hf O O O Hf O Hf O O O Hf Hf O O Hf O Hf O O O Hf O Hf O O O P O Be O O O O Be Be O P O P O O O O P O Be", "tags": "0010101011011011001010000001111001010101011010001010001011110011101010112121222212122121111211212112121222112222121121221121221221221121111212111111111111111111111111", "positions_angstrom": [[5.346, 7.885, 5.55], [6.791, 5.822, 5.951], [9.202, 0.728, 10.194], [0.037, 2.566, 6.766], [7.576, 8.35, 12.498], [3.437, 4.273, 8.185], [8.883, 5.69, 12.437], [1.665, 0.792, 5.798], [3.853, 9.362, 11.272], [6.954, 2.069, 9.919], [1.586, 2.216, 6.56], [7.284, 4.565, 10.072], [0.164, 9.282, 10.919], [2.336, 8.826, 7.296], [7.689, 0.704, 9.606], [1.717, 3.453, 9.949], [7.77, 0.373, 6.399], [4.191, 5.452, 5.926], [8.416, 4.273, 14.6], [1.474, 7.513, 7.773], [5.526, 2.934, 11.824], [8.383, 5.905, 6.22], [7.542, 0.557, 7.994], [5.347, 9.317, 7.746], [9.937, 8.491, 6.01], [5.214, 8.133, 8.861], [2.143, 9.734, 5.935], [0.492, 4.076, 12.124], [5.138, 8.772, 12.044], [4.023, 8.803, 9.746], [10.224, 0.283, 11.368], [5.153, 6.782, 7.946], [8.458, 3.424, 8.085], [2.914, 2.807, 12.163], [2.932, 2.97, 9.0], [3.971, 0.469, 11.573], [5.375, 6.476, 6.349], [6.957, 10.116, 10.572], [8.534, 5.994, 7.845], [2.466, 8.66, 11.721], [9.028, 3.075, 6.587], [8.079, 3.063, 12.17], [9.783, 5.106, 9.958], [8.937, 9.77, 6.1], [0.609, 6.718, 11.631], [9.098, 7.178, 5.473], [3.725, 9.862, 5.494], [1.899, 6.135, 6.993], [9.737, 0.268, 12.936], [8.52, 4.809, 8.956], [6.549, 8.728, 11.27], [2.922, 4.879, 6.754], [5.168, 9.394, 6.118], [10.449, 7.977, 7.464], [9.166, 0.376, 14.442], [0.84, 8.941, 5.231], [6.401, 7.772, 9.951], [0.864, 1.429, 11.404], [0.522, 5.945, 17.284], [1.445, 2.936, 11.456], [6.382, 10.398, 5.685], [2.355, 1.893, 7.946], [1.206, 8.028, 10.884], [4.111, 2.298, 9.813], [6.97, 3.231, 11.025], [8.192, 1.866, 5.891], [4.192, 2.089, 11.417], [2.261, 3.598, 5.962], [1.582, 7.473, 9.394], [8.988, 4.465, 5.736], [10.184, 5.386, 11.512], [8.083, 5.649, 13.831], [3.968, 2.408, 23.344], [9.793, 2.566, 19.609], [2.679, 4.161, 23.714], [5.448, 7.376, 17.672], [1.302, 4.16, 22.244], [0.18, 9.411, 21.947], [7.96, 5.904, 21.753], [7.954, 9.405, 21.753], [6.07, 2.618, 18.183], [3.964, 9.408, 23.345], [5.826, 4.056, 15.546], [5.433, 5.909, 21.946], [5.118, 7.658, 23.765], [3.362, 9.859, 17.481], [2.706, 9.409, 21.761], [7.586, 6.116, 19.558], [1.822, 5.398, 15.248], [10.384, 3.931, 18.393], [5.153, 6.387, 15.896], [7.924, 7.657, 23.705], [6.894, 0.687, 20.146], [1.558, 7.306, 20.039], [1.301, 7.661, 22.246], [5.938, 9.392, 18.119], [2.673, 0.659, 23.716], [0.001, 7.476, 18.72], [4.093, 5.07, 14.032], [3.97, 5.908, 23.342], [8.499, 0.067, 18.135], [6.553, 4.16, 22.239], [1.668, 0.737, 20.155], [10.365, 7.661, 23.769], [5.12, 4.159, 23.766], [2.676, 7.661, 23.717], [4.153, 0.706, 19.618], [4.163, 3.904, 19.831], [9.213, 9.408, 23.337], [2.71, 5.912, 21.76], [0.182, 2.411, 21.948], [5.429, 9.411, 21.949], [8.514, 3.286, 17.58], [9.215, 2.41, 23.337], [4.994, 0.631, 17.689], [2.892, 9.504, 19.578], [5.116, 0.66, 23.768], [2.841, 2.318, 19.708], [7.923, 0.661, 23.702], [10.363, 0.66, 23.766], [7.127, 2.734, 16.225], [6.5, 7.701, 20.194], [7.926, 4.162, 23.715], [9.493, 5.566, 19.16], [6.546, 0.66, 22.236], [7.957, 2.418, 21.754], [7.542, 9.395, 19.474], [0.185, 5.912, 21.953], [10.367, 4.158, 23.768], [8.994, 7.997, 19.78], [1.3, 0.66, 22.244], [9.214, 5.908, 23.34], [5.44, 5.632, 18.744], [2.915, 3.041, 15.254], [6.549, 7.66, 22.236], [6.947, 4.121, 20.051], [3.269, 5.797, 19.634], [3.952, 7.711, 19.2], [1.168, 9.314, 18.573], [2.708, 2.406, 21.762], [1.402, 9.556, 16.637], [5.43, 2.411, 21.948], [7.864, 2.331, 19.471], [6.061, 1.111, 16.104], [6.038, 8.387, 14.633], [3.287, 2.14, 17.578], [2.28, 2.263, 16.378], [8.307, 7.137, 14.518], [9.266, 9.912, 17.002], [1.045, 2.939, 16.992], [7.364, 7.1, 17.804], [2.039, 7.682, 16.193], [2.926, 5.749, 17.556], [5.561, 4.005, 19.079], [2.879, 4.443, 14.697], [10.078, 0.129, 15.764], [7.392, 8.368, 14.096], [8.388, 1.804, 14.624], [5.351, 5.33, 14.818], [6.424, 5.665, 13.72], [1.603, 4.144, 19.749], [10.037, 8.568, 17.028], [8.156, 9.61, 14.597], [1.854, 6.185, 16.529], [1.995, 0.871, 15.847], [8.412, 3.035, 13.621]]}, "structure_after_r2SCAN": {"cell_angstrom": [10.5, 10.5, 29.0], "elements": "O O O O O O O O Si O Si O O O Si O Si O O Si O Si O O Si Si Si O O O Si O O O Si O Si O O O Si O O O O O O O O Si Si Si Si O Si O O O O Si O O Si O Si O Si O O O Si Si Hf O O Hf Hf O O O O Hf O O O O O Hf O Hf O O O O Hf O O Hf O Hf O Hf O O O O O O Hf O O O O Hf Hf Hf O Hf O O Hf O O O Hf O Hf O O O Hf Hf O O Hf O Hf O O O Hf O Hf O O O P O Be O O O O Be Be O P O P O O O O P O Be", "tags": "0010101011011011001010000001111001010101011010001010001011110011101010112121222212122121111211212112121222112222121121221121221221221121111212111111111111111111111111", "positions_angstrom": [[5.346, 7.885, 5.55], [6.791, 5.822, 5.951], [9.301, 0.757, 10.02], [0.037, 2.566, 6.766], [7.561, 8.225, 12.492], [3.437, 4.273, 8.185], [8.932, 5.699, 12.23], [1.665, 0.792, 5.798], [3.881, 9.39, 11.294], [6.938, 2.022, 9.884], [1.586, 2.216, 6.56], [7.291, 4.552, 10.054], [0.352, 9.295, 10.586], [2.336, 8.826, 7.296], [7.74, 0.691, 9.587], [1.699, 3.45, 9.913], [7.77, 0.373, 6.399], [4.191, 5.452, 5.926], [8.651, 4.16, 14.37], [1.474, 7.513, 7.773], [5.587, 2.873, 11.81], [8.383, 5.905, 6.22], [7.542, 0.557, 7.994], [5.347, 9.317, 7.746], [9.937, 8.491, 6.01], [5.214, 8.133, 8.861], [2.143, 9.734, 5.935], [0.485, 4.064, 12.055], [5.189, 8.855, 12.067], [4.053, 8.839, 9.765], [10.321, 0.22, 11.148], [5.153, 6.782, 7.946], [8.458, 3.424, 8.085], [2.904, 2.882, 12.151], [2.932, 2.97, 9.0], [3.931, 0.498, 11.593], [5.375, 6.476, 6.349], [7.124, 10.076, 10.602], [8.534, 5.994, 7.845], [2.514, 8.636, 11.734], [9.028, 3.075, 6.587], [8.2, 2.972, 12.011], [9.852, 5.095, 9.856], [8.937, 9.77, 6.1], [0.677, 6.726, 11.563], [9.098, 7.178, 5.473], [3.725, 9.862, 5.494], [1.899, 6.135, 6.993], [9.77, -0.067, 12.638], [8.52, 4.809, 8.956], [6.59, 8.718, 11.279], [2.922, 4.879, 6.754], [5.168, 9.394, 6.118], [10.449, 7.977, 7.464], [9.351, 0.16, 14.172], [0.84, 8.941, 5.231], [6.389, 7.777, 9.956], [0.906, 1.409, 11.374], [0.621, 5.425, 16.453], [1.426, 2.93, 11.404], [6.382, 10.398, 5.685], [2.355, 1.893, 7.946], [1.316, 8.004, 10.807], [4.094, 2.313, 9.84], [7.011, 3.191, 10.98], [8.192, 1.866, 5.891], [4.217, 2.1, 11.435], [2.261, 3.598, 5.962], [1.716, 7.384, 9.36], [8.988, 4.465, 5.736], [10.259, 5.393, 11.399], [8.23, 5.525, 13.656], [4.256, 1.827, 22.662], [10.115, 2.019, 18.927], [2.967, 3.58, 23.032], [5.745, 6.898, 17.075], [1.59, 3.579, 21.563], [0.468, 8.829, 21.266], [8.248, 5.322, 21.072], [8.243, 8.824, 21.071], [6.284, 2.075, 17.604], [4.253, 8.827, 22.663], [5.968, 3.693, 14.964], [5.721, 5.328, 21.265], [5.407, 7.077, 23.084], [3.693, 9.254, 16.771], [2.994, 8.827, 21.08], [7.925, 5.514, 18.862], [2.03, 4.788, 14.51], [10.656, 3.38, 17.688], [5.079, 5.959, 15.388], [8.212, 7.076, 23.024], [7.123, 0.135, 19.505], [1.816, 6.77, 19.363], [1.59, 7.08, 21.564], [6.319, 8.871, 17.506], [2.962, 0.077, 23.034], [0.305, 6.933, 17.986], [4.303, 4.711, 13.377], [4.258, 5.327, 22.66], [8.823, -0.302, 17.649], [6.842, 3.579, 21.558], [1.938, 0.155, 19.477], [10.653, 7.08, 23.088], [5.409, 3.578, 23.085], [2.964, 7.08, 23.036], [4.42, 0.116, 18.941], [4.42, 3.316, 19.233], [9.501, 8.827, 22.655], [2.998, 5.331, 21.079], [0.471, 1.829, 21.266], [5.717, 8.829, 21.268], [8.732, 2.815, 17.007], [9.503, 1.828, 22.656], [5.268, 0.046, 17.037], [3.176, 8.929, 18.928], [5.404, 0.078, 23.087], [3.1, 1.753, 19.039], [8.211, 0.08, 23.02], [10.651, 0.078, 23.084], [7.191, 2.374, 15.763], [6.82, 7.118, 19.472], [8.214, 3.58, 23.033], [9.847, 5.024, 18.519], [6.834, 0.079, 21.555], [8.245, 1.836, 21.072], [7.854, 8.869, 18.887], [0.474, 5.33, 21.271], [10.656, 3.577, 23.086], [9.293, 7.448, 19.031], [1.588, 0.079, 21.562], [9.503, 5.326, 22.658], [5.581, 5.061, 18.086], [3.325, 2.568, 14.678], [6.837, 7.079, 21.554], [7.222, 3.568, 19.378], [3.535, 5.207, 18.92], [4.224, 7.162, 18.548], [1.508, 8.746, 17.861], [2.996, 1.825, 21.08], [1.737, 9.021, 15.935], [5.718, 1.829, 21.267], [8.2, 1.727, 18.823], [6.254, 0.703, 15.449], [6.236, 8.112, 14.786], [3.559, 1.541, 16.936], [2.611, 1.728, 15.702], [8.476, 6.983, 14.387], [9.644, 9.564, 16.531], [1.346, 2.385, 16.282], [7.614, 6.327, 17.066], [2.211, 7.107, 15.449], [2.979, 5.173, 16.902], [5.806, 3.474, 18.498], [3.101, 3.853, 13.853], [10.407, -0.135, 15.345], [7.525, 8.192, 14.088], [8.667, 1.626, 14.305], [5.445, 4.977, 14.306], [6.605, 5.51, 13.388], [1.872, 3.552, 19.051], [10.303, 8.172, 16.384], [8.266, 9.474, 14.506], [2.007, 5.601, 15.775], [2.365, 0.342, 15.111], [8.679, 2.937, 13.423]]}, "run_times": ["melt and quench of 2 cells with the learned potential PET-MAD, 64 runs (166 atoms): 2,256 to 5,092 s each on 4 vCPUs (AMD EPYC, Intel Xeon).", "r²SCAN relaxation, 126 runs (166 atoms): 120 to 810 s each on 16 vCPUs (AMD EPYC, Intel Xeon).", "HSE06 single point, 4 runs (166 atoms): 592 to 668 s each on 16 vCPUs (AMD EPYC, Intel Xeon)."]}